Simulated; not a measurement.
{"formula": "Ca7V3N9", "space_group": "P2_1/m", "property": "refractive index and optical absorption", "method": {"name": "r²SCAN by independent particles, moved to HSE06's gap, without excitons, local fields, phonons or spin–orbit coupling", "program": "dft", "known_error": "In our tests on 54 crystals with direct gaps over 1.2 eV, it missed the refractive index measured below the gap by 3% on average, while Abbe numbers were about a quarter too high, and absorption near the edge was often only half the measured."}, "notes": ["The onsets share the error of HSE06's gap. In our tests on 150 semiconductors to which it gave 1 to 4 eV, HSE06 missed the measured gap by 0.3 eV on average, and was up to about 1 eV too narrow in ionic ones.", "Coordinates of k are in the reciprocal axes of the conventional cell."], "caution": "Some of these results are doubtful; see the notes after them.", "values": {"refractive_index_at_long_wavelengths": 2.63, "electronic_permittivity": 6.95, "refractive_index_at_589_nm": 2.55, "refractive_index_at_589_nm_by_polarisation": {"at 45° from c": 2.21, "along b": 2.73, "at 43° from a": 2.72}, "birefringence_at_long_wavelengths": 0.128, "birefringence_at_589_nm": 0.514, "abbe_number": null, "onset_of_direct_absorption_at_1_per_μm_eV": 1.24, "onset_above_band_gap_eV": 0.01, "onset_of_direct_absorption_at_10_per_μm_eV": 1.78, "direct_absorption_at_589_nm_per_μm": 6.5, "efficiency_of_an_ideal_solar_cell_0.5_μm_thick_by_direct_absorption_percent": 32.4}, "structure": {"cell": {"a": 6.035, "b": 9.939, "c": 8.953, "beta": 91.46}, "sites": [["Ca", "2e", 0.0897, 0.25, 0.2059], ["Ca", "4f", 0.0693, 0.5836, 0.1698], ["Ca", "4f", 0.2476, 0.0807, 0.5116], ["Ca", "4f", 0.4221, 0.5678, 0.8378], ["V", "2e", 0.3271, 0.25, 0.9358], ["V", "2e", 0.546, 0.25, 0.72], ["V", "2e", 0.7192, 0.25, 0.4297], ["N", "2e", 0.2237, 0.25, 0.7307], ["N", "2e", 0.4595, 0.25, 0.3367], ["N", "2e", 0.6463, 0.25, 0.9307], ["N", "4f", 0.1249, 0.6076, 0.6529], ["N", "4f", 0.2321, 0.0955, 0.0214], ["N", "4f", 0.3649, 0.6048, 0.3752]], "relaxed_in": "r²SCAN", "starting_structure": "a calculated one from the Materials Project"}, "ground_state": {"method": "r²SCAN", "program": "dft", "energy_above_hull_meV_per_atom": 28, "magnetic_order": "none"}, "notes_on_the_results": {"notes": ["Every transition is moved up by 0.81 eV, which makes the least direct gap 1.23 eV, as in HSE06. That is also its band gap.", "The transition across r²SCAN's least direct gap, at a point near k = (0.09, 0, 0.15), is weak: its Kane energy 2|p|²/m is 0.10 eV, as a mean over polarisations. The first transition at that point whose mean Kane energy is 1 eV or more lies 2.76 eV higher.", "Some polarisation reaches 1 per μm at 1.23 eV, and at 1.72 eV all of them do, a spread of 0.49 eV. The first polarisation lies at 45° from a and the last along b, 90° apart.", "Up to 8 eV, the mean ε₂, smoothed by 0.1 eV, has peaks of 2.3 at 1.8 eV, 5.8 at 4.5 eV and 7.5 at 6.8 eV.", "Light of 589 nm lies above the direct gap, so the index there is the real part of a complex one, which we haven't tested and which can change fast with the wavelength. The mean index rises by 0.1860 from 656 to 486 nm, for an Abbe number of 8.3, which doesn't count, since the crystal absorbs at or near those wavelengths.", "The mean indices, the absorption, its onsets and the efficiency are from n and k averaged over the three principal polarisations, whose permittivities are the eigenvalues of the complex tensor. The electronic permittivity is the mean of those eigenvalues in the static limit, and so needn't be the mean index squared. At 589 nm the three polarisations have indices of 2.22, 2.71 and 2.73, and coefficients 4πk/λ of 7.8, 4.7 and 7.0 per μm. The onsets that are given for single polarisations are for linear ones, which needn't be these. Where the polarisations differ much, a real film or powder can be far from their mean, depending on its grains' size and orientation.", "Sunlight (AM1.5G) offers 38.7 mA/cm² above the band gap of 1.23 eV, of which a film 500 nm thick on a mirror, with no reflection at its front, absorbs 37.8. With only the radiative loss of a perfect absorber with that gap, a film's efficiency would be 32.4%. That is as uncertain as the absorption near the edge.", "The shift exceeds the gap that it corrects, so the strength of the absorption near the edge is uncertain.", "The remaining notes are on the crystal's structure and ground state.", "In r²SCAN, a gap as narrow as this crystal's is often half the real one, or less."]}, "run_times": {"this_property": ["HSE06 single point with band energies (38 atoms, 45 k-points, bands at 11 k-points): 58 s on 32 vCPUs (AMD EPYC).", "r²SCAN single point with independent-particle optics (38 atoms, 60 k-points, 30-point k-mesh for the optics, 368 bands, k·p interpolation between the k-points): 82 s on 16 vCPUs (AMD EPYC).", "r²SCAN single point with independent-particle optics (38 atoms, 60 k-points, 1 k-point for the optics, 144 empty bands): 39 s on 16 vCPUs (AMD EPYC).", "Together these used 63 vCPU-minutes."]}}